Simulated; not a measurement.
{"formula": "NaCd2GaTe4", "space_group": "I-42m", "property": "spin–orbit splittings at the band edges", "method": {"name": "r²SCAN with spin–orbit coupling", "program": "dft", "known_error": "In our tests on 11 semiconductors with no atom heavier than tellurium, r²SCAN's split-off energies were typically 5% under the measured ones (in Carrier and Wei, arXiv:cond-mat/0403409), while its gaps are usually too narrow, and its spin splittings have had only one test against measurement (Sakano et al., arXiv:1205.3005)."}, "notes": ["The bands, and so the gap, were made self-consistent with spin–orbit coupling, with no atom moved.", "Coordinates of k are in the reciprocal axes of the conventional cell.", "The remaining notes are on the crystal's structure and ground state.", "The gap in r²SCAN+rVV10 is typically 20 to 30% too narrow, by our tests.", "With spin–orbit coupling a gap in r²SCAN+rVV10 is usually too narrow, so it needn't be nearer the real one than the gap without."], "structure": {"cell": {"a": 6.752, "c": 11.956}, "sites": [["Na", "2a", 0, 0, 0], ["Cd", "4d", 0, 0.5, 0.25], ["Ga", "2b", 0, 0, 0.5], ["Te", "8i", 0.2263, 0.2263, 0.3773]], "relaxed_in": "r²SCAN+rVV10", "starting_structure": "a calculated one from the Alexandria database"}, "values": {"r²SCAN_gap_without_the_coupling_eV": 1.44, "r²SCAN_gap_with_the_coupling_eV": 1.23, "valence_top_at": "near k = (0.01, 0, 0)", "conduction_bottom_at": "Γ", "valence_split_off_energy_eV": 0.84, "valence_spin_splitting_meV": 4, "valence_spin_splitting_coefficient_α_eV_Å": 0.22, "conduction_spin_splitting_meV": 0, "conduction_spin_splitting_coefficient_α_eV_Å": "under 0.05"}, "ground_state": {"method": "r²SCAN+rVV10", "program": "dft", "energy_above_hull_meV_per_atom": 27, "magnetic_order": "none"}, "notes_on_the_results": {"notes": ["Without the coupling, the valence edge at Γ has three levels within 223 meV. With it, the second pair of levels there lies 161 meV lower than the first, and the third 937 meV lower. That fits one threefold level which the crystal field has split, with a split-off energy of 838 meV, though the levels' orbitals weren't examined.", "Without the coupling, the conduction edge isn't a threefold level that lies clear of the other bands, so it gets no split-off energy.", "Spins at the valence edge: the band's two branches lie 4.4 meV apart. The edge lies 0.010 Å⁻¹ from Γ, where time reversal makes them meet, and 1.2 meV higher than the band there. Near Γ they part by 2αk, with a linear coefficient α of 0.22 eV Å across [0 0 1] and next to nothing along it. The spins turn the opposite way to k as k goes round the point, in Dresselhaus's pattern. Their component along any one axis makes up at most 50% of their squared length, with each direction of k weighted by its splitting squared. Rashba's pattern makes up 0% of the spins' squared length, with the same weights.", "Spins at the conduction edge: the band's two branches lie within 1 meV of each other. Near Γ they have no splitting that is linear in k, or one with a coefficient under 0.05 eV Å. The fit gives about 0.006, which is too small to be resolved here."]}, "run_times": {"this_property": ["r²SCAN single point, 2 runs (8 atoms): 8 s (32 k-points) and 12 s (128 k-points) on 4 vCPUs (Intel Xeon).", "r²SCAN single point with band energies, 2 runs (8 atoms, 32 k-points): 8 s (bands at 3 k-points) and 21 s (bands at 39 k-points) on 4 vCPUs (Intel Xeon).", "r²SCAN+SOC single point with band energies (8 atoms, 32 k-points, with a search for the band edges over many further k-points): 38 s on 16 vCPUs (Intel Xeon).", "Together these used 13 vCPU-minutes."]}}